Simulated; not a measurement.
{"formula": "CaY2Pd2", "space_group": "P4/mbm", "property": "orbital make-up of the electronic states", "method": {"name": "r²SCAN, with Löwdin's projections of the states", "program": "our DFT code", "known_error": "In our tests on 61 crystals, our DFT code and VASP agreed within 0.05 eV on a centre and 1 point on a share nine times in ten, but another choice of orbitals often changes a share by 10 to 60% of itself, and typically moves a centre by 0.1 eV, or by 0.3 for an early metal's d and 0.7 for a metal's p."}, "notes": ["Our DFT code projects the states on free atoms' orbitals, made orthogonal by Löwdin's method, and our own script averages over energy, so counts and shares are approximate.", "A shell's centre is the mean energy of the middle 80% of its filled states, over all its element's atoms, and its marks are the means around their 10% and 90% points. Its count includes its share of the bonds, so a formally empty shell has one too.", "Energies are from the Fermi level, and states are counted down to −12 eV, or −17 for Y 4d. A shell may have gaps between its marks, so its centre is a mean and needn't be a level. Weight in a distant band can pull a mark far out, and the centre too.", "Densities of states are of both spins, and are converged to about 5%, except beside narrow peaks and in dips. Those at the Fermi level are averaged over about 0.1 eV, so beside a steep edge they take in its tail.", "The rest of the states lies in shells that aren't named, such as most elements' outer s, or in no orbital, as between the atoms. Most metals' empty p shells aren't projected on, so their neighbours' counts and shares take in part of that weight.", "The empty d shell of Ca is projected on for the shares, and not for the counts.", "The d shells of Ca and Y are wide enough to take in part of the neighbours' states, so their weight in the filled states and at the Fermi level can be too high."], "values": {"filled_shells": {"Y 4d": {"electrons_per_atom": 2.0, "centre_eV": -2.05, "lower_mark_eV": -4.0, "upper_mark_eV": -0.2}, "Pd 4d": {"electrons_per_atom": 9.4, "centre_eV": -3.4, "lower_mark_eV": -4.0, "upper_mark_eV": -2.6}}, "states_at_the_fermi_level_per_eV_per_atom": 0.88, "mean_states_per_eV_per_atom_in_ranges_from_the_fermi_level": {"−1.5 to 0 eV": 0.48, "−0.3 to 0 eV": 0.62, "0 to 0.3 eV": 0.74, "0 to 1.5 eV": 1.04}, "shares_at_the_fermi_level_percent": {"Y 4d": 52, "Ca 3d": 14, "Pd 4d": 6, "the rest": 27}, "states_at_the_fermi_level_per_eV_per_atom_of_its_element": {"Ca 3d": 0.64, "Y 4d": 1.15, "Pd 4d": 0.14}}, "structure": {"cell": {"a": 7.897, "c": 3.907}, "sites": [["Ca", "2a", 0, 0, 0], ["Y", "4h", 0.1585, 0.6585, 0.5], ["Pd", "4g", 0.3678, 0.8678, 0]], "relaxed_in": "r²SCAN", "starting_structure": "a calculated one from the Open Quantum Materials Database"}, "ground_state": {"method": "r²SCAN", "program": "our DFT code", "energy_above_hull_meV_per_atom": 47, "magnetic_order": "none"}, "notes_on_the_results": {"notes": ["Within 1.5 eV of the Fermi level the density of states, per eV and atom and averaged over about 0.1 eV, is highest (1.76) at +0.55 eV. It stays above half of that from +0.33 to +0.78 eV. Within 1.5 eV of the Fermi level it is lowest (0.26) at −0.75 eV."]}, "run_times": {"this_property": ["Our DFT code, r²SCAN single point with density of states, 2 runs (10 atoms, 225 k-points, 1,377-point k-mesh for the density of states): 17 to 19 s each on 16 vCPUs (AMD EPYC).", "Of these, the runs added for the analysis of the shells (methods run: r²SCAN) used 5.1 vCPU-minutes.", "Of these, the runs added for the analysis of the Fermi level (methods run: r²SCAN) used 4.5 vCPU-minutes.", "A calculation may also rest on runs that weren't added for it."]}}